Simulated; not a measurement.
{"formula": "C8H6O2", "space_group": "P2_1/c", "property": "spin–orbit splittings at the band edges", "method": {"name": "r²SCAN with spin–orbit coupling", "program": "dft", "known_error": "In our tests on 11 semiconductors with no atom heavier than tellurium, r²SCAN's split-off energies were typically 5% under the measured ones (in Carrier and Wei, arXiv:cond-mat/0403409), while its gaps are usually too narrow, and its spin splittings have had only one test against measurement (Sakano et al., arXiv:1205.3005)."}, "notes": ["The bands, and so the gap, were made self-consistent with spin–orbit coupling, with no atom moved.", "The crystal has an inversion, which with time reversal keeps every level twofold, so no band's spins are split.", "The remaining notes are on the crystal's structure and ground state.", "In a crystal of molecules, the gap in r²SCAN+rVV10 was typically 35 to 45% narrower than by G₀W₀ in our tests."], "values": {"r²SCAN_gap_without_the_coupling_eV": 2.83, "r²SCAN_gap_with_the_coupling_eV": 2.83, "valence_top_at": "Γ", "conduction_bottom_at": "Γ", "valence_spin_splitting_meV": 0, "valence_spin_splitting_coefficient_α_eV_Å": 0, "conduction_spin_splitting_meV": 0, "conduction_spin_splitting_coefficient_α_eV_Å": 0}, "structure": {"cell": {"a": 10.99, "b": 3.708, "c": 15.472, "beta": 109.13}, "sites": [["C", "4e", 0.0895, 0.2131, 0.4384], ["C", "4e", 0.1164, 0.1046, 0.361], ["C", "4e", 0.1811, 0.1633, 0.5242], ["C", "4e", 0.2343, 0.5606, 0.8689], ["C", "4e", 0.2642, 0.6797, 0.7876], ["C", "4e", 0.2982, 0.5057, 0.0328], ["C", "4e", 0.3244, 0.6204, 0.9549], ["C", "4e", 0.3909, 0.5638, 0.1247], ["H", "4e", -0.0024, 0.1627, 0.931], ["H", "4e", 0.0468, 0.1467, 0.2935], ["H", "4e", 0.1629, 0.2499, 0.5858], ["H", "4e", 0.357, 0.6782, 0.3022], ["H", "4e", 0.3715, 0.0874, 0.6803], ["H", "4e", 0.4146, 0.7556, 0.9613], ["O", "4e", 0.1937, 0.6322, 0.7092], ["O", "4e", 0.4843, 0.7385, 0.6406]], "relaxed_in": "r²SCAN+rVV10", "starting_structure": "a measured one from the Crystallography Open Database"}, "ground_state": {"method": "r²SCAN+rVV10", "program": "dft", "energy_above_hull_meV_per_atom": 256, "magnetic_order": "none"}, "notes_on_the_results": {"notes": ["Without the coupling, neither edge is a threefold level that lies clear of the other bands, so no split-off energy is given.", "The remaining notes are on the crystal's structure and ground state.", "Its volume ends 7% smaller than in the measured structure from which it began. The calculation leaves out thermal and zero-point expansion."]}, "run_times": {"this_property": ["r²SCAN single point, 2 runs (64 atoms): 4 s (18 k-points) and 18 s (60 k-points) on 16 vCPUs.", "r²SCAN single point with band energies, 2 runs (64 atoms, 18 k-points): 28 s (bands at 11 k-points) and 30 s (bands at 55 k-points) on 16 vCPUs (Intel Xeon).", "r²SCAN+SOC single point with band energies (64 atoms, 18 k-points, with a search for the band edges over many further k-points): 12 s on 16 vCPUs (AMD EPYC).", "Together these used 25 vCPU-minutes."]}}